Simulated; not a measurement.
{"formula": "Na3BeAlSi2O8", "space_group": "P2_12_12", "property": "phonon spectrum", "method": {"name": "harmonic phonons by finite displacements in r²SCAN", "program": "The DFT code for the forces and phonopy 4.13 for the interpolation, with our own scripts for the force constants and sums", "known_error": "In our tests of r²SCAN on insulators without moments, the highest optical frequency at Γ, without any longitudinal shift, was typically 1.3% from the measured one (91 crystals) and the entropy at 298 K 1.2% (62), with nine in ten within about 6 and 4%, but one soft polar mode was 30% too low."}, "notes": ["The force constants are from frozen waves at 8 distinct wavevectors, on a superlattice that is at least 13 Å across.", "The LO–TO splitting is from Born charges and ε∞ found by perturbation theory with r²SCAN.", "The optical frequencies at Γ are without the shift of the longitudinal modes.", "The sums over the modes are given whether or not the crystal survives to each temperature, and leave out anharmonicity and thermal expansion.", "An instability between the calculated wavevectors could be missed, as could a weak one to a uniform strain.", "The Debye temperature is that of a Debye spectrum with the same mean frequency, and can lie far from the usual one, which rests on the sound waves.", "The dispersion's lines are in the reciprocal axes of the conventional cell, and run from Γ up to the wave that doubles the primitive cell. A point with * is interpolated, which is least sure for the lowest branches, and can make a real mode imaginary. At ζ = 0 the longitudinal modes have their shift for that direction.", "Wavevectors q are in the reciprocal axes of the conventional cell.", "The remaining notes are on the crystal's structure and ground state.", "The gap in r²SCAN is typically 20 to 30% too narrow, by our tests."], "values": {"has_imaginary_modes": false, "highest_frequency_cm-1": 1121, "optical_frequencies_at_gamma_cm-1": [99, 99, 109, 114, 116, 118, 137, 139, 144, 152, 169, 172, 174, 181, 186, 191, 203, 205, 208, 214, 222, 225, 238, 242, 243, 257, 266, 270, 274, 288, 295, 299, 299, 306, 320, 320, 332, 349, 350, 351, 357, 375, 379, 393, 393, 409, 412, 418, 441, 441, 454, 467, 472, 487, 510, 525, 550, 571, 598, 609, 617, 643, 677, 682, 694, 728, 730, 731, 744, 748, 756, 902, 904, 908, 945, 947, 949, 956, 965, 978, 992, 994, 995, 998, 999, 1051, 1098], "highest_longitudinal_frequency_at_gamma_cm-1": 1121, "frequencies_at_zone_boundary_cm-1": {"q = (0, 0, 1/2)": [67, 69, 89, 96, 113, 118, 118, 127, 143, 144, 145, 155, 160, 163, 166, 184, 186, 189, 190, 193, 210, 214, 214, 221, 222, 224, 226, 228, 235, 251, 253, 256, 274, 275, 285, 294, 317, 320, 337, 341, 350, 351, 354, 375, 378, 388, 390, 404, 407, 421, 425, 444, 461, 462, 467, 480, 495, 498, 532, 557, 563, 598, 607, 610, 663, 686, 692, 698, 716, 724, 736, 748, 752, 759, 902, 904, 908, 945, 949, 965, 965, 976, 982, 993, 996, 997, 1002, 1042, 1058, 1118], "q = (0, 1/2, 0)": [79, 79, 87, 87, 121, 121, 139, 139, 143, 143, 152, 152, 156, 156, 171, 171, 173, 173, 184, 184, 199, 199, 219, 219, 229, 229, 234, 234, 263, 263, 271, 271, 283, 283, 297, 297, 303, 303, 327, 327, 342, 342, 354, 354, 369, 369, 405, 405, 428, 428, 444, 444, 455, 455, 467, 467, 500, 500, 545, 545, 574, 574, 624, 624, 658, 658, 690, 690, 730, 730, 743, 743, 757, 757, 903, 903, 941, 941, 949, 949, 969, 969, 984, 984, 989, 989, 1025, 1025, 1089, 1089], "q = (1/2, 0, 1/2)": [80, 80, 108, 108, 131, 131, 139, 139, 141, 141, 151, 151, 162, 162, 163, 163, 183, 183, 193, 193, 197, 197, 217, 217, 236, 236, 241, 241, 247, 247, 273, 273, 276, 276, 298, 298, 302, 302, 313, 313, 335, 335, 367, 367, 387, 387, 404, 404, 416, 416, 442, 442, 463, 463, 477, 477, 485, 485, 523, 523, 566, 566, 639, 639, 656, 656, 692, 692, 727, 727, 740, 740, 763, 763, 904, 904, 928, 928, 955, 955, 974, 974, 983, 983, 992, 992, 1024, 1024, 1086, 1086], "q = (1/2, 1/2, 1/2)": [82, 82, 88, 88, 104, 104, 112, 112, 145, 145, 155, 155, 162, 162, 166, 166, 180, 180, 185, 185, 212, 212, 217, 217, 229, 229, 257, 257, 264, 264, 272, 272, 288, 288, 296, 296, 310, 310, 332, 332, 337, 337, 357, 357, 372, 372, 398, 398, 416, 416, 456, 456, 462, 462, 469, 469, 496, 496, 506, 506, 531, 531, 668, 668, 675, 675, 692, 692, 714, 714, 737, 737, 755, 755, 904, 904, 926, 926, 960, 960, 967, 967, 987, 987, 991, 991, 1017, 1017, 1085, 1085], "q = (1/2, 1/2, 0)": [94, 94, 103, 103, 121, 121, 131, 131, 139, 139, 147, 147, 164, 164, 168, 168, 185, 185, 200, 200, 214, 214, 219, 219, 222, 222, 244, 244, 252, 252, 263, 263, 270, 270, 284, 284, 288, 288, 344, 344, 349, 349, 368, 368, 388, 388, 393, 393, 401, 401, 448, 448, 466, 466, 472, 472, 496, 496, 523, 523, 554, 554, 644, 644, 667, 667, 680, 680, 717, 717, 748, 748, 767, 767, 904, 904, 930, 930, 961, 961, 966, 966, 990, 990, 990, 990, 1017, 1017, 1086, 1086], "q = (0, 1/2, 1/2)": [94, 94, 103, 103, 118, 118, 129, 129, 130, 130, 152, 152, 160, 160, 174, 174, 176, 176, 185, 185, 202, 202, 217, 217, 225, 225, 250, 250, 255, 255, 276, 276, 284, 284, 293, 293, 299, 299, 311, 311, 343, 343, 359, 359, 385, 385, 393, 393, 432, 432, 441, 441, 470, 470, 478, 478, 491, 491, 523, 523, 554, 554, 649, 649, 658, 658, 696, 696, 726, 726, 731, 731, 758, 758, 903, 903, 929, 929, 960, 960, 973, 973, 985, 985, 991, 991, 1016, 1016, 1089, 1089], "q = (1/2, 0, 0)": [102, 102, 112, 112, 117, 117, 142, 142, 145, 145, 148, 148, 157, 157, 172, 172, 178, 178, 183, 183, 202, 202, 221, 221, 230, 230, 240, 240, 247, 247, 262, 262, 277, 277, 297, 297, 314, 314, 331, 331, 347, 347, 362, 362, 378, 378, 396, 396, 402, 402, 437, 437, 459, 459, 474, 474, 493, 493, 544, 544, 574, 574, 625, 625, 647, 647, 688, 688, 735, 735, 742, 742, 767, 767, 904, 904, 934, 934, 952, 952, 969, 969, 989, 989, 994, 994, 1022, 1022, 1085, 1085]}, "dispersion_cm-1": {"(ζ, 0, 0)": {"ζ = 0": [0, 0, 0, 99, 100, 111, 114, 116, 118, 137, 139, 148, 152, 171, 172, 174, 181, 191, 200, 205, 205, 208, 214, 222, 226, 238, 242, 243, 261, 266, 270, 274, 288, 295, 299, 301, 314, 320, 320, 332, 350, 351, 351, 357, 376, 379, 393, 393, 409, 412, 419, 441, 442, 454, 467, 472, 487, 510, 547, 550, 571, 598, 609, 634, 643, 678, 682, 694, 728, 730, 731, 744, 756, 770, 902, 908, 926, 945, 947, 952, 956, 978, 992, 992, 993, 995, 998, 1051, 1070, 1098], "ζ = 1/4*": [58, 62, 82, 106, 110, 111, 127, 130, 137, 138, 148, 151, 152, 164, 171, 172, 178, 186, 188, 205, 206, 208, 216, 219, 221, 227, 243, 244, 247, 264, 271, 271, 278, 288, 299, 304, 309, 314, 327, 330, 347, 351, 355, 367, 376, 378, 388, 391, 407, 410, 428, 441, 449, 457, 470, 479, 483, 504, 545, 546, 567, 596, 617, 629, 634, 668, 686, 691, 731, 733, 736, 744, 761, 769, 902, 907, 929, 941, 950, 952, 960, 975, 989, 991, 994, 995, 1006, 1041, 1076, 1094], "ζ = 1/2": [102, 102, 112, 112, 117, 117, 142, 142, 145, 145, 148, 148, 157, 157, 172, 172, 178, 178, 183, 183, 202, 202, 221, 221, 230, 230, 240, 240, 247, 247, 262, 262, 277, 277, 297, 297, 314, 314, 331, 331, 347, 347, 362, 362, 378, 378, 396, 396, 402, 402, 437, 437, 459, 459, 474, 474, 493, 493, 544, 544, 574, 574, 625, 625, 647, 647, 688, 688, 735, 735, 742, 742, 767, 767, 904, 904, 934, 934, 952, 952, 969, 969, 989, 989, 994, 994, 1022, 1022, 1085, 1085]}, "(0, ζ, 0)": {"ζ = 0": [0, 0, 0, 99, 104, 109, 114, 116, 120, 137, 139, 144, 152, 169, 172, 174, 186, 187, 194, 203, 205, 208, 214, 222, 225, 238, 243, 247, 257, 266, 270, 284, 288, 296, 299, 299, 306, 320, 320, 335, 349, 350, 351, 360, 375, 381, 393, 393, 409, 412, 418, 441, 442, 454, 467, 472, 487, 525, 544, 550, 571, 609, 617, 620, 643, 677, 682, 695, 730, 731, 733, 744, 748, 767, 902, 905, 941, 945, 947, 949, 956, 965, 984, 992, 993, 998, 999, 1051, 1078, 1098], "ζ = 1/4*": [47, 56, 78, 98, 103, 107, 120, 125, 129, 135, 150, 155, 157, 163, 165, 168, 184, 186, 192, 193, 204, 204, 213, 225, 226, 232, 243, 245, 258, 268, 270, 273, 275, 295, 296, 300, 302, 314, 332, 333, 340, 344, 351, 359, 367, 377, 395, 408, 409, 423, 429, 443, 453, 458, 467, 477, 479, 518, 544, 547, 569, 596, 620, 629, 636, 678, 682, 694, 730, 731, 735, 745, 751, 764, 902, 904, 941, 943, 946, 950, 961, 968, 984, 987, 991, 993, 1010, 1042, 1083, 1095], "ζ = 1/2": [79, 79, 87, 87, 121, 121, 139, 139, 143, 143, 152, 152, 156, 156, 171, 171, 173, 173, 184, 184, 199, 199, 219, 219, 229, 229, 234, 234, 263, 263, 271, 271, 283, 283, 297, 297, 303, 303, 327, 327, 342, 342, 354, 354, 369, 369, 405, 405, 428, 428, 444, 444, 455, 455, 467, 467, 500, 500, 545, 545, 574, 574, 624, 624, 658, 658, 690, 690, 730, 730, 743, 743, 757, 757, 903, 903, 941, 941, 949, 949, 969, 969, 984, 984, 989, 989, 1025, 1025, 1089, 1089]}, "(0, 0, ζ)": {"ζ = 0": [0, 0, 0, 99, 99, 109, 114, 117, 118, 137, 139, 144, 152, 169, 172, 181, 184, 186, 191, 203, 205, 208, 215, 222, 225, 242, 243, 246, 257, 268, 270, 274, 293, 295, 299, 299, 306, 320, 322, 332, 349, 350, 352, 357, 375, 379, 393, 393, 412, 413, 418, 441, 441, 456, 467, 472, 510, 518, 525, 570, 572, 598, 609, 617, 649, 677, 682, 694, 728, 730, 744, 748, 753, 756, 902, 905, 908, 945, 949, 956, 965, 978, 990, 993, 995, 998, 999, 1048, 1051, 1121], "ζ = 1/4*": [47, 54, 76, 84, 96, 112, 116, 128, 132, 135, 146, 148, 158, 162, 172, 181, 181, 187, 200, 201, 207, 208, 209, 222, 226, 234, 234, 239, 250, 253, 256, 275, 278, 286, 290, 305, 312, 318, 324, 338, 349, 351, 356, 359, 376, 389, 394, 398, 409, 418, 418, 448, 450, 456, 464, 476, 501, 516, 524, 565, 568, 598, 610, 613, 655, 683, 684, 696, 722, 728, 744, 747, 750, 758, 902, 904, 908, 945, 949, 959, 965, 978, 986, 994, 995, 998, 1000, 1044, 1055, 1119], "ζ = 1/2": [67, 69, 89, 96, 113, 118, 118, 127, 143, 144, 145, 155, 160, 163, 166, 184, 186, 189, 190, 193, 210, 214, 214, 221, 222, 224, 226, 228, 235, 251, 253, 256, 274, 275, 285, 294, 317, 320, 337, 341, 350, 351, 354, 375, 378, 388, 390, 404, 407, 421, 425, 444, 461, 462, 467, 480, 495, 498, 532, 557, 563, 598, 607, 610, 663, 686, 692, 698, 716, 724, 736, 748, 752, 759, 902, 904, 908, 945, 949, 965, 965, 976, 982, 993, 996, 997, 1002, 1042, 1058, 1118]}}, "density_of_states": {"bin_width_cm-1": 100, "percent_of_modes": [3, 19, 18, 13, 11, 5, 7, 7, 0, 13, 4, 0]}, "mean_frequency_cm-1": 466, "mean_frequency_by_element_cm-1": {"Na": 202, "Be": 662, "Al": 492, "Si": 598, "O": 504}, "debye_temperature_of_the_mean_frequency_K": 894, "widest_gap_cm-1": 132, "branch_groups": [{"branches": 68, "range_cm-1": [0, 702], "kinetic_energy_percent": {"O": 52, "Na": 26, "Si": 11}}, {"branches": 6, "range_cm-1": [714, 770], "kinetic_energy_percent": {"Be": 58, "O": 24, "Si": 11}}, {"branches": 16, "range_cm-1": [902, 1121], "kinetic_energy_percent": {"O": 71, "Si": 24}}], "zero_point_energy_meV_per_atom": 86.6, "vibrational_free_energy_meV_per_atom": {"50 K": 87, "100 K": 85, "200 K": 78, "298 K": 65, "600 K": -8, "1000 K": -157}, "vibrational_entropy_J_per_K_mol_atoms": {"50 K": 0.7, "100 K": 3.5, "200 K": 10.1, "298 K": 16.0, "600 K": 29.7, "1000 K": 41.4}, "isochoric_heat_capacity_J_per_K_mol_atoms": {"50 K": 2.0, "100 K": 6.4, "200 K": 12.8, "298 K": 16.7, "600 K": 21.9, "1000 K": 23.7}, "isochoric_specific_heat_at_298_K_J_per_g_K": 0.865, "mean_on_site_force_constant_N_per_m": {"Na": 64, "Be": 250, "Al": 475, "Si": 762, "O": 326}, "rms_displacement_along_one_axis_at_298_K_Å": {"Na": 0.112, "Be": 0.079, "Al": 0.071, "Si": 0.068, "O": 0.091}, "rms_displacement_along_one_axis_at_0_K_Å": {"Na": 0.065, "Be": 0.059, "Al": 0.044, "Si": 0.041, "O": 0.058}, "rms_displacement_by_axis_at_298_K_Å": {"Na": {"a": 0.113, "b": 0.112, "c": 0.11}, "Be": {"a": 0.082, "b": 0.079, "c": 0.076}, "Al": {"a": 0.068, "b": 0.071, "c": 0.074}, "Si": {"a": 0.069, "b": 0.068, "c": 0.067}, "O": {"a": 0.09, "b": 0.092, "c": 0.091}}}, "structure": {"cell": {"a": 6.843, "b": 7.173, "c": 7.282}, "sites": [["Na", "2a", 0, 0, 0.0332], ["Na", "4c", 0.2488, 0.213, 0.6765], ["Be", "2a", 0, 0, 0.4319], ["Al", "2b", 0, 0.5, 0.9648], ["Si", "4c", 0.2359, 0.8025, 0.7402], ["O", "4c", 0.0438, 0.6975, 0.8291], ["O", "4c", 0.0822, 0.1638, 0.2928], ["O", "4c", 0.174, 0.914, 0.5573], ["O", "4c", 0.2036, 0.4607, 0.1048]], "relaxed_in": "r²SCAN", "starting_structure": "a calculated one from the Materials Project"}, "ground_state": {"method": "r²SCAN", "program": "dft", "energy_above_hull_meV_per_atom": 0, "magnetic_order": "none"}, "notes_on_the_results": {"notes": ["The zone's boundary is listed only where a wave doubles the cell. The softest mode there has 55% of its kinetic energy on O, 28% on Na and 10% on Si. O moves furthest."]}, "run_times": {"this_property": ["r²SCAN single point (30 atoms, 32 k-points): 25 s on 4 vCPUs (AMD EPYC).", "r²SCAN single point, 210 runs: from 7 s (30 atoms, 32 k-points) to 22 s (60 atoms, 16 k-points) on 16 vCPUs (AMD EPYC), summing to 52 min.", "r²SCAN DFPT permittivity and Born charges with their ground state (30 atoms, 36 k-points, further k-points of its own for the field's response): 16 s on 16 vCPUs (AMD EPYC).", "phonopy, phonon spectrum and thermal properties from given force constants (30 atoms): 6 s on 4 vCPUs (AMD EPYC).", "phonopy, phonon density of states from given force constants (30 atoms): 2 s on 4 vCPUs (AMD EPYC).", "phonopy, phonon dispersion from given force constants (30 atoms): 2 s on 4 vCPUs (AMD EPYC).", "Together these used 14 vCPU-hours."]}}